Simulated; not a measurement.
{"formula": "MgTiIrAl", "space_group": "F-43m", "property": "self-trapping of a carrier as a small polaron", "of": {"carrier": "electron"}, "method": {"name": "r²SCAN supercell at one k-point, searched from several distortions in PBEsol, with the carrier's self-interaction avoided by taking its energy from an orbital of the distorted, neutral cell and its forces from a run with a twentieth of it", "program": "VASP 6.6.1, with our DFT code for the permittivities", "known_error": "In 34 cases in oxides and halides, of which only three were free holes, it agreed with measurement on whether a carrier traps itself."}, "notes": ["A starting distortion around a single atom was calculated for Ti, and for no other element.", "The values leave out spin–orbit coupling.", "The remaining notes are on the crystal's structure and ground state.", "In an intermetallic compound, boride, carbide or silicide of a transition metal, the gap in r²SCAN can be too wide as well as too narrow."], "structure": {"cell": {"a": 6.215}, "sites": [["Mg", "4a", 0, 0, 0], ["Ti", "4c", 0.25, 0.25, 0.25], ["Ir", "4b", 0.5, 0.5, 0.5], ["Al", "4d", 0.75, 0.75, 0.75]], "relaxed_in": "r²SCAN", "starting_structure": "a calculated one from the Open Quantum Materials Database"}, "values": {"trapping_energy_eV": 0.0}, "ground_state": {"method": "r²SCAN", "program": "our DFT code", "energy_above_hull_meV_per_atom": 7, "magnetic_order": "none"}, "notes_on_the_results": {"notes": ["The supercell has 52 atoms, and its images lie 9.8 Å apart. In that cell, at one mean-value k-point, away from Γ, VASP relaxed one starting distortion with PBEsol, in which it never bound the electron, and then that one with r²SCAN. In r²SCAN, at that k-point, the undistorted cell's lowest empty orbital is 95% on Ti and 5% on Ir, counting only what lies within spheres about the atoms, which would miss much of it if it is s-like.", "No self-trapped electron was found. From the likeliest starting structure it spread too far to count as localised in both functionals, even when the forces that it exerts on the atoms were artificially increased. So the trapping energy is given as 0. A large polaron, wider than the cell, isn't ruled out."]}, "run_times": {"this_property": ["Our DFT code, r²SCAN single point (4 atoms, 6×6×6 k-mesh): 4 s on 4 vCPUs (Intel Xeon).", "Our DFT code, r²SCAN DFPT Γ-point phonons, permittivity and Born charges with their ground state (4 atoms, 7×7×7 k-mesh, further k-points of its own for the field's response): 17 s on 4 vCPUs (Intel Xeon)."]}}